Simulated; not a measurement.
{"formula": "Mo2BC", "space_group": "Cmcm", "property": "relaxed structure and ground state", "method": {"name": "PBE", "program": "dft", "in_general": "The crystal is relaxed with density functional theory in a plane-wave PAW code, using PBE, a GGA functional, with spin. DFT starts from a learned potential's guess (PET-MAD or PET-OMat) where that lies near the starting structure, and from the starting structure too where the guess goes far. A few collinear magnetic orders are tried wherever a moment survives, and the relaxation keeps the starting symmetry unless such an order lowers it. All this is at 0 K, for perfectly ordered crystals, without zero-point energy, spin–orbit coupling, a Hubbard U or long-range dispersion forces."}, "values": {"volume_Å3_per_atom": 10.42, "density_g_per_cm3": 8.56, "formation_energy_eV_per_atom": -0.27, "band_gap_eV": 0.0, "magnetic_order": "none"}, "structure": {"cell": {"a": 3.105, "b": 17.49, "c": 3.069}, "sites": [["Mo", "4c", 0, 0.072, 0.25], ["Mo", "4c", 0, 0.3145, 0.25], ["B", "4c", 0, 0.472, 0.25], ["C", "4c", 0, 0.1912, 0.25]], "relaxed_in": "PBE", "starting_structure": "a calculated one from the Materials Project", "before_relaxation": {"space_group": "Cmcm", "cell": {"a": 3.115, "b": 17.541, "c": 3.077}, "sites": [["Mo", "4c", 0, 0.0719, 0.25], ["Mo", "4c", 0, 0.3145, 0.25], ["B", "4c", 0, 0.4721, 0.25], ["C", "4c", 0, 0.1912, 0.25]]}}, "notes_on_the_results": {"notes": ["Relaxed Mo₂BC: space group Cmcm, 8 atoms in the primitive cell, 10.42 Å³ per atom, 8.56 g/cm³", "Neighbours: Mo1 has 1 C at 2.09 Å, 6 B (4 at 2.31 and 2 at 2.34 Å) and 10 Mo (6 at 2.95, 2 at 3.07 and 2 at 3.11 Å). Mo2 has 5 C (1 at 2.16 and 4 at 2.19 Å), 1 B at 2.76 Å and 12 Mo at 2.95 to 3.14 Å [MoC₅B octahedron, uneven bonds]. B has 2 B at 1.82 Å (115° apart) and 7 Mo (4 at 2.31, 2 at 2.34 and 1 at 2.76 Å). C has 6 Mo (1 at 2.09, 1 at 2.16 and 4 at 2.19 Å).", "Formation energy: −0.270 eV per atom, from bcc Mo (space group Im-3m), α-rhombohedral B (space group R-3m) and graphite (space group P6_3/mmc).", "Magnetism: no moments. No lower state came from starting with parallel or opposed spins.", "Band gap (PBE): none, so it is a metal. The density of states at the Fermi level, averaged over about 0.1 eV, is 0.37 per eV per atom."]}, "run_times": {"this_calculation": ["PBE single point, 10 runs: from 5 s (8 atoms, 120 k-points, spin-polarised) to 18 s (16 atoms, 192 k-points, spin-polarised, light settings) on 4 vCPUs (AMD EPYC), summing to 87 s.", "PBE single point, 3 runs (16 atoms, spin-polarised, light settings): from 5 s (196 k-points) to 7 s (240 k-points) on 16 vCPUs (AMD EPYC), summing to 18 s.", "PBE relaxation (8 atoms, 560 k-points, 6 steps): 9 s on 4 vCPUs (AMD EPYC).", "PBE relaxation (8 atoms, 1,056 k-points, 4 steps): 5 s on 16 vCPUs (AMD EPYC).", "PBE single point with band energies (8 atoms, 640 k-points, bands at 418 k-points): 8 s on 4 vCPUs (AMD EPYC).", "Together these used 13 vCPU-minutes."]}}